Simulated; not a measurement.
{"formula": "Cs3PmNb2O8", "space_group": "P-3m1", "property": "relaxed structure and formation energy", "method": {"name": "r²SCAN", "program": "our DFT code", "known_error": "On compounds of trivalent lanthanides with 4f in the core in our tests, it missed measured volumes by 1.5% and five formation enthalpies by 0.1 eV per atom on average. Its competing phases and elements may have used any of our builds. Put on one zero, their energies agreed within 0.13 meV per atom in nine of ten, but about one magnetic run in fifty ended in another state."}, "notes": ["A learned potential took the relaxation's first steps, and DFT finished it. No distortion of lower symmetry was looked for, except any that an order of spins or orbitals brings, so the crystal may be unstable against one.", "The hull is built from a list of measured and predicted phases of these elements, in the same method. Most of those were relaxed by a learned potential and then loosely by DFT, which in a few left the potential's cell as it was.", "The density takes Pm's mass number as 145.", "A label such as Cs1 counts that element's sites, in the structure's order.", "The formation energy is relative to bcc Cs, double hcp Pm, bcc Nb and O₂ molecules.", "Our list of phases has no other structure of this formula, so none was compared.", "Pm is calculated as trivalent, with its 4f electrons held in the core, so their moment and levels are left out. Its PAW file is pslibrary's, regenerated with an added f projector that was set by agreement with VASP.", "Holding 4f in the core leaves false steps in formation energy from one lanthanide to the next. In our tests against measurement, and relative to La₂O₃, the sesquioxides in plain r²SCAN are bound too weakly by 0.4 eV for each Pr, 0.25 for Nd and 0.1 for Sm, and too strongly by up to 0.1 for Tb to Er and 0.2 for Tm. Gd's and Lu's, with 4f in the valence, are 0.15 and 0.2 too weak on that scale. The steps are smaller in alloys. The energy above the hull mostly cancels these steps. A frozen 4f shell overstates the lanthanides' contraction. In our r²SCAN tests against measured cells, insulators' volumes were typically 2% too large with Pr or Nd and 1 to 2% too small with Dy to Tm, against 0.5% too large with Y, La or Lu.", "Promethium has no stable isotope, so this crystal is radioactive.", "The gap in r²SCAN is usually too narrow, but the 4f levels that are left out, above all Pr's and Tb's, can really lie inside a wide gap, and make the real one narrower still."], "values": {"formation_energy_eV_per_atom": -2.812, "energy_above_hull_meV_per_atom": 11, "band_gap_eV": 4.84, "gap_is_direct": false, "least_direct_gap_eV": 4.92, "density_g_per_cm3": 4.8, "volume_Å3_per_atom": 21.17, "magnetic_order_without_4f_moments": "none", "dimensions_of_bonding": 3, "is_polar": false, "nearest_neighbours_Å": {"Nb–O": 1.79, "Pm–O": 2.36, "Cs–O": 2.84}, "neighbours": {"Cs1": "12 O (6 at 3.41 and 6 at 3.71 Å)", "Cs2": "7 O (1 at 2.84 and 6 at 3.22 Å) [3 more O at 3.59 Å]", "Pm": "6 O at 2.36 Å [PmO₆ octahedron]", "Nb": "4 O (1 at 1.79 and 3 at 1.87 Å) [NbO₄ tetrahedron]", "O1": "1 Nb at 1.79 Å and 4 Cs (1 at 2.84 and 3 at 3.71 Å)", "O2": "1 Nb at 1.87 Å, 1 Pm at 2.36 Å and 3 Cs (2 at 3.22 and 1 at 3.41 Å)"}, "shortest_distances_of_other_pairs_Å": {"Cs–Nb": 3.7}, "lowest_mixture_of_other_formulas": [{"formula": "Cs3NbO4", "space_group": "Pnma", "share_of_atoms": 0.571, "formation_energy_eV_per_atom": -2.375, "structure_is_from": "Alexandria"}, {"formula": "PmNbO4", "space_group": "C2/c", "share_of_atoms": 0.429, "formation_energy_eV_per_atom": -3.42, "structure_is_by_analogy": true}], "energy_above_that_mixture_meV_per_atom": 11}, "structure": {"cell": {"a": 6.395, "c": 8.368}, "sites": [["Cs", "1a", 0, 0, 0], ["Cs", "2d", "1/3", "2/3", 0.291], ["Pm", "1b", 0, 0, 0.5], ["Nb", "2d", "1/3", "2/3", 0.7375], ["O", "2d", "1/3", "2/3", 0.9516], ["O", "6i", 0.1734, 0.8266, 0.664]], "relaxed_in": "r²SCAN", "before_relaxation": {"source": "a calculated one from the Alexandria database", "space_group": "P-3m1", "cell": {"a": 6.464, "c": 8.513}, "sites": [["Cs", "1a", 0, 0, 0], ["Cs", "2d", "1/3", "2/3", 0.2849], ["Pm", "1b", 0, 0, 0.5], ["Nb", "2d", "1/3", "2/3", 0.7338], ["O", "2d", "1/3", "2/3", 0.9481], ["O", "6i", 0.1724, 0.8276, 0.6618]]}}, "notes_on_the_results": {"notes": ["Through its 6 O, Pm shares corners with 6 Nb. Through its 4 O, Nb shares corners with 3 Pm. That count leaves out Cs.", "No moments survive from a start with parallel spins.", "The band gap is indirect, from M to Γ. The least direct gap lies at Γ."]}, "run_times": {"relaxation_and_ground_state": ["The learned potential PET-OMat, first guess at the structure, which DFT may not use (14 atoms): 6 s on 4 vCPUs (Intel Xeon).", "Our DFT code, r²SCAN single point, 2 runs (14 atoms): 13 s (36 k-points, spin-polarised) and 14 s (144 k-points) on 4 vCPUs (Intel Xeon).", "Our DFT code, r²SCAN relaxation (14 atoms, 36 k-points, 6 steps): 18 s on 4 vCPUs (Intel Xeon).", "Our DFT code, r²SCAN single point with band energies, 2 runs (14 atoms, 36 k-points): 8 s (bands at 9 k-points) and 21 s (bands at 46 k-points) on 4 vCPUs (Intel Xeon).", "Together these used 5.3 vCPU-minutes."]}}